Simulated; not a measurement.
{"formula": "Cr3Ga", "space_group": "Fm-3m", "property": "optical response and colour of a metal", "method": {"name": "r²SCAN", "program": "dft", "known_error": "In our tests on 21 metals, its reflectance near 633 nm missed the measured one by 4 percentage points in the median, but by 19 to 28 in copper, TiN and AuAl₂, and in an earlier test by 38 in VN."}, "notes": ["The spectrum is that of independent particles, without local fields or spin–orbit coupling. The free electrons' damping isn't calculated, but taken as 0.1 eV. The transitions between bands are smeared by 0.1 eV, and their lifetimes, which would smooth peaks and dips, are left out.", "A reflectance is a flat surface's at normal incidence, and the colour is that of its mirror reflection in daylight. They and ε are means over polarisations. The film is free-standing and has that mean ε, and the sunlight is AM1.5G. The sphere is far smaller than the wavelength, and a value for a range is a mean over photon energy. The dip is the lowest clear local minimum from 390 to 750 nm, and its place is only rough.", "These are the figures of the magnetic order that is given, and can change much with that order. The plasma energy and colour can be far off if the moments are false.", "The lowest plasmon is taken as the first energy at which ε₁ rises through zero with an ε₂ under 2, or under 5 if that zero is sharp. The strongest peak of energy loss can lie far higher. Over 8 eV ε₁ often grazes zero, so the plasmon can be many eV wide, and another zero could have counted. Its energy hasn't been tested against measurement.", "The remaining notes are on the crystal's structure and ground state.", "r²SCAN puts the magnetic metals Cr, Fe and Co too low in energy beside many of their compounds, so one that has been made can seem unstable, most of all where that element is among its competing phases.", "r²SCAN can give a metal moments that are too large, or that the real one lacks, and can choose the wrong order.", "r²SCAN's large moments on Cr made several metals' volumes over 5% too large in our tests."], "structure": {"cell": {"a": 6.009}, "sites": [["Cr", "4a", 0, 0, 0], ["Cr", "8c", 0.25, 0.25, 0.25], ["Ga", "4b", 0.5, 0.5, 0.5]], "relaxed_in": "r²SCAN", "starting_structure": "a calculated one from the Alexandria database"}, "values": {"unscreened_plasma_energy_of_free_electrons_eV": 1.69, "lowest_plasmon_eV": 15.35, "interband_onset_eV": null, "reflectance_percent": {"450 nm": 50, "550 nm": 43, "633 nm": 45, "650 nm": 45}, "permittivity_at_633_nm": {"ε1": 8.4, "ε2": 16}, "dip_in_reflectance": {"wavelength_nm": 550, "reflectance_percent": 43}, "interband_ε2": {"0.5 eV": 26, "0.75 eV": 31, "1 eV": 37, "1.25 eV": 32, "1.5 eV": 23, "2 eV": 16, "3 eV": 19, "5 eV": 10}, "colour_CIELAB": {"L*": 73, "a*": 2, "b*": -6, "C*": 6}, "sunlight_absorbed_by_an_opaque_piece_percent": 49, "daylight_through_a_10_nm_film_percent": 26, "absorption_of_a_small_sphere_in_water_um2_per_um3": {"400 to 700 nm": 9.7, "700 to 1350 nm": 4.5}, "mean_interband_ε2_from_800_to_2500_nm": 31}, "ground_state": {"method": "r²SCAN", "program": "dft", "energy_above_hull_meV_per_atom": 21, "magnetic_order": "ferrimagnetic"}, "notes_on_the_results": {"notes": ["The mean ε₁ first rises through zero at 0.22 eV, but with an ε₂ of 34 that is too damped to count as a plasmon. The lowest zero that is sharp, or has little loss, is the plasmon at 15.35 eV.", "Up to 8 eV, the mean ε₂ of the transitions between bands has local peaks of 40 at 1.1 eV and 22 at 2.7 eV. It is already over 1 at 0.3 eV, the lowest energy that is looked at, so no onset is given. A clear window, in which it stays under 1 just above the plasmon, is looked for only where the plasmon lies under 5 eV.", "The absorption of a small sphere of it in water has no strong, clear peak between 0.5 and 5 eV, but rises to 52 μm² per μm³ by 5 eV. The sphere's plasmon needs ε₁ near −3.5 and a small ε₂."]}, "run_times": {"this_property": ["r²SCAN single point with independent-particle optics (4 atoms, 16×16×16 k-mesh, 62 bands, k·p interpolation between the k-points, spin-polarised): 2.0 min on 4 vCPUs (AMD EPYC)."]}}